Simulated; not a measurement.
{"formula": "La4Co2Cu", "space_group": "Cmcm", "property": "electric field gradients and quadrupole couplings", "method": {"name": "r²SCAN", "program": "dft", "known_error": "In our tests on 74 crystals, 83 quadrupole couplings of various elements lay typically 10% from the measured ones, and within 25% four times in five, though small ones can be far off."}, "notes": ["The gradients are for atoms at rest. Vzz is the tensor's principal value of largest size. A coupling is the size of eQVzz/h, for the isotope's tabulated quadrupole moment Q (Stone, IAEA, INDC(NDS)-0833, 2021). A site's number counts its element's sites in the structure's order.", "At La1, La2, La3 and Co, a coarser mesh of k-points may change the gradient by up to a quarter, or by 0.04 × 10²¹ V/m² where it is small.", "The remaining notes are on the crystal's structure and ground state.", "r²SCAN puts the magnetic metals Cr, Fe and Co too low in energy beside many of their compounds, so one that has been made can seem unstable, most of all where that element is among its competing phases."], "structure": {"cell": {"a": 4.178, "b": 13.081, "c": 13.457}, "sites": [["La", "4a", 0, 0, 0], ["La", "4c", 0, 0.4447, 0.25], ["La", "8f", 0, 0.272, 0.6099], ["Co", "8f", 0, 0.3735, 0.0661], ["Cu", "4c", 0, 0.119, 0.25]], "relaxed_in": "r²SCAN", "starting_structure": "a calculated one from the Alexandria database"}, "values": {"sites": {"La1": {"Vzz_1e21_V_per_m2": 1.78, "asymmetry": 0.47, "isotope": "139La", "quadrupole_coupling_size_MHz": 8.85, "highest_NQR_line_MHz": 1.85}, "La2": {"Vzz_1e21_V_per_m2": 9.68, "asymmetry": 0.27, "isotope": "139La", "quadrupole_coupling_size_MHz": 48.2, "highest_NQR_line_MHz": 10.3}, "La3": {"Vzz_1e21_V_per_m2": 8.84, "asymmetry": 0.52, "isotope": "139La", "quadrupole_coupling_size_MHz": 44.0, "highest_NQR_line_MHz": 9.17}, "Co": {"Vzz_1e21_V_per_m2": 3.98, "asymmetry": 0.28, "isotope": "59Co", "quadrupole_coupling_size_MHz": 40.4, "highest_NQR_line_MHz": 8.6}, "Cu": {"Vzz_1e21_V_per_m2": -1.39, "asymmetry": 0.6, "Vzz_axis": "along c", "isotope": "63Cu", "quadrupole_coupling_size_MHz": 7.37, "highest_NQR_line_MHz": 3.9}}}, "ground_state": {"method": "r²SCAN", "program": "dft", "energy_above_hull_meV_per_atom": 138, "magnetic_order": "none"}, "notes_on_the_results": {"notes": ["By Löwdin's projections, Cu's d orbitals hold 9.74 electrons, and dxy + dx²−y² − (dxz + dyz)/2 − dz² is −0.02, with z along the axis of Vzz. These counts move charge from anions to cations, so they compare only between sites with like neighbours, and to about 0.03 electron. A positive imbalance makes Vzz more positive, but uneven p orbitals, which aren't counted, often outweigh it."]}, "run_times": {"this_property": ["r²SCAN single point with electric field gradients, 2 runs (14 atoms): 25 s (240 k-points) and 56 s (576 k-points) on 16 vCPUs (Intel Xeon).", "r²SCAN single point (14 atoms, 240 k-points): 43 s on 16 vCPUs (Intel Xeon).", "Together these used 33 vCPU-minutes."]}}